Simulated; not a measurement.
{"formula": "Ba2MgPd2", "space_group": "C2/m", "property": "relaxed structure and formation energy", "method": {"name": "r²SCAN", "program": "dft", "known_error": "On alloys and other crystals with few anions or none in our tests, it missed measured formation enthalpies by 0.05 eV per atom and volumes by 1.5% on average. Its competing phases and elements may have used any of our builds. Put on one zero, their energies agreed within 0.13 meV per atom in nine of ten, but about one magnetic run in fifty ended in another state."}, "notes": ["A learned potential took the relaxation's first steps, and DFT finished it. No distortion of lower symmetry was looked for, except any that an order of spins or orbitals brings, so the crystal may be unstable against one.", "The hull is built from a list of measured and predicted phases of these elements, in the same method. Most of those were relaxed by a learned potential and then loosely by DFT, which in a few left the potential's cell as it was.", "In our tests the cohesive energies of 22 transition metals missed by 0.4 eV per atom on average, and a compound carries its elements' errors in proportion.", "The states at the Fermi level are averaged over about 0.1 eV.", "A label such as Ba1 counts that element's sites, in the structure's order.", "The formation energy is relative to bcc Ba, hcp Mg and fcc Pd (ferromagnetic in r²SCAN, unlike the real metal; the moments lower that metal by about 10 meV per Pd atom)."], "structure": {"cell": {"a": 13.032, "b": 4.491, "c": 11.638, "beta": 120.89}, "sites": [["Ba", "4i", 0.0157, 0, 0.1813], ["Ba", "4i", 0.1745, 0, 0.6115], ["Mg", "4i", 0.2764, 0, 0.1109], ["Pd", "4i", 0.3683, 0, 0.944], ["Pd", "4i", 0.4899, 0, 0.3721]], "relaxed_in": "r²SCAN", "before_relaxation": {"source": "a calculated one from the Alexandria database", "space_group": "C2/m", "cell": {"a": 12.992, "b": 4.546, "c": 11.732, "beta": 120.62}, "sites": [["Ba", "4i", 0.014, 0, 0.1798], ["Ba", "4i", 0.1766, 0, 0.6101], ["Mg", "4i", 0.277, 0, 0.1135], ["Pd", "4i", 0.366, 0, 0.9423], ["Pd", "4i", 0.4925, 0, 0.3732]]}}, "values": {"formation_energy_eV_per_atom": -0.526, "energy_above_hull_meV_per_atom": 32, "cohesive_energy_eV_per_atom": 3.32, "band_gap_eV": 0.0, "states_at_fermi_level_per_eV_per_atom": 0.49, "unenhanced_sommerfeld_coefficient_mJ_per_K2_per_mol_of_atoms": 1.14, "density_g_per_cm3": 5.82, "volume_Å3_per_atom": 29.23, "magnetic_order": "none", "dimensions_of_bonding": 3, "is_polar": false, "nearest_neighbours_Å": {"Mg–Pd": 2.76, "Pd–Pd": 2.85, "Ba–Pd": 3.18}, "neighbours": {"Ba1": "6 Pd (2 at 3.29, 2 at 3.30 and 2 at 3.42 Å), 4 Mg (1 at 3.57, 2 at 3.58 and 1 at 3.88 Å) and 5 Ba at 4.02 to 4.33 Å", "Ba2": "5 Pd (2 at 3.18, 1 at 3.36 and 2 at 3.42 Å), 2 Mg at 3.71 Å and 5 Ba at 3.91 to 4.33 Å [1 more Pd at 4.28 Å]", "Mg": "4 Pd (1 at 2.76, 2 at 2.79 and 1 at 2.88 Å), 2 Mg at 3.22 Å and 6 Ba at 3.57 to 3.88 Å", "Pd1": "3 Mg (1 at 2.76 and 2 at 2.79 Å), 1 Pd at 2.98 Å and 5 Ba (2 at 3.30, 1 at 3.36 and 2 at 3.42 Å)", "Pd2": "1 Pd at 2.85 Å, 1 Mg at 2.88 Å and 6 Ba (2 at 3.18, 2 at 3.29 and 2 at 3.42 Å)"}, "lowest_mixture_of_other_formulas": [{"formula": "Ba2Pd", "space_group": "R3m", "share_of_atoms": 0.6, "formation_energy_eV_per_atom": -0.452, "structure_is_from": "OQMD"}, {"formula": "MgPd", "space_group": "Pm-3m", "share_of_atoms": 0.4, "formation_energy_eV_per_atom": -0.717, "structure_is_from": "the Materials Project"}], "energy_above_that_mixture_meV_per_atom": 32}, "notes_on_the_results": {"notes": ["Another structure of this formula, one built by analogy with a form of Ca₂MgPd₂, in space group Immm, lies 39 meV per atom above the crystal.", "No lower state came from starting with parallel or opposed spins."]}, "run_times": {"relaxation_and_ground_state": ["The learned potential PET-MAD, first guess at the structure, which DFT may not use (10 atoms): 14 s on 4 vCPUs (AMD EPYC).", "r²SCAN single point, 3 runs (10 atoms): from 12 s (144 k-points, light settings) to 18 s (120 k-points, light settings) on 4 vCPUs (AMD EPYC), summing to 48 s.", "r²SCAN single point, 9 runs: from 8 s (10 atoms, 120 k-points, spin-polarised, light settings) to 37 s (20 atoms, 72 k-points, spin-polarised, light settings) on 16 vCPUs (AMD EPYC), summing to 2.2 min.", "r²SCAN relaxation (10 atoms, 144 k-points, 6 steps): 13 s on 16 vCPUs (AMD EPYC).", "r²SCAN single point with band energies (10 atoms, 160 k-points, bands at 238 k-points): 18 s on 16 vCPUs (AMD EPYC).", "Together these used 48 vCPU-minutes."]}}